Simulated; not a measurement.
{"formula": "Ca4SmO(BO3)3", "space_group": "Cm", "property": "Bader charges", "method": {"name": "r²SCAN, with Bader's analysis of the density", "program": "our DFT code", "known_error": "In our tests on ten compounds of lanthanides with 4f in the core, our DFT code's charge on the lanthanide was 0.03 to 0.08 e higher than VASP's, and no other element's differed by more."}, "notes": ["Sites are numbered by element in the order of the structure's list, and are given only where an element's atoms differ by 0.05 e or more.", "A Bader charge is not an oxidation state: in a salt it's usually smaller, and in an alloy it also counts how the atoms share the space.", "Our own script averages the atoms' charges, and gives any maximum of the density on a bond between two like atoms of a non-metal or metalloid to those atoms.", "The remaining notes are on the crystal's structure and ground state.", "Sm is calculated as trivalent, with its 4f electrons held in the core, so their moment and levels are left out. Its PAW file is pslibrary's, regenerated with an added f projector that was set by agreement with VASP.", "Sm's empty 4f level may really lie below the conduction band, and narrow the gap.", "The gap in r²SCAN is usually too narrow, unless a real 4f level lies inside it."], "values": {"mean_charges_e": {"Ca": 1.62, "Sm": 2.22, "B": 2.4, "O": -1.59}, "charges_of_unlike_sites_e": {"O1": -1.45, "O2": -1.59, "O3": -1.61, "O4": -1.6, "O5": -1.61, "O6": -1.59}, "mean_basin_volumes_Å3": {"Ca": 11.8, "Sm": 15.6, "B": 1.6, "O": 15.9}}, "structure": {"cell": {"a": 8.093, "b": 15.981, "c": 3.574, "beta": 101.35}, "sites": [["Ca", "4b", 0, 0.1129, 0], ["Ca", "4b", 0.1242, 0.3176, 0.331], ["Sm", "2a", 0.3578, 0, 0.6705], ["B", "2a", 0.7355, 0, 0.3736], ["B", "4b", 0.3106, 0.1944, 0.7558], ["O", "2a", 0.1822, 0, 0.0901], ["O", "2a", 0.5618, 0, 0.2762], ["O", "4b", 0.1543, 0.1708, 0.5578], ["O", "4b", 0.3215, 0.4252, 0.4222], ["O", "4b", 0.3273, 0.269, 0.9502], ["O", "4b", 0.4496, 0.1437, 0.7547]], "relaxed_in": "r²SCAN", "starting_structure": "a measured one from the Crystallography Open Database"}, "ground_state": {"method": "r²SCAN", "program": "our DFT code", "energy_above_hull_meV_per_atom": 0, "magnetic_order_without_4f_moments": "none"}, "run_times": {"this_property": ["Our DFT code, r²SCAN single point with Bader charges (18 atoms, 192 k-points): 20 s on 16 vCPUs (AMD EPYC)."]}}